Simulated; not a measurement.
{"step": "CH3C(CH)C(CH)CH3* → CH3C(C)C(CH)CH3* + H*", "face": "RuAl(110)", "about": "Part of a network of reactions for the thermal atomic layer deposition of RuAl on itself. The slab was cut from the crystal at rev-vdW-DF2's lattice (a = 2.993 Å), and is 6.3 Å thick, with its lowest 50% of atoms held and Al and Ru outermost. In rev-vdW-DF2 its surface energy is 42% above that of the lowest face that was tried, (100), at chemical potentials midway between those of the film's equilibria with its two neighbouring solids. In rev-vdW-DF2's tests of this slab with Cl, CO and an adatom, a finer k-mesh than the energies' moved an energy of adsorption by up to 0.007 eV (0.4%), a wider cell (where the site was the same) by 0.01 eV (0.6%), and more held layers by 0.05 eV (2.7%), where the percentages are of those energies' mean size. The clean slab has no moment in rev-vdW-DF2, but r²SCAN+rVV10 has a magnetic state that is 1 meV an atom lower, which isn't used.", "method": "Plane-wave PAW DFT in our DFT code. rev-vdW-DF2 made the structures and vibrations, from starts that learned potentials proposed, and r²SCAN+rVV10, optB88-vdW and RPBE are single points on those structures. optB88-vdW is close kin to rev-vdW-DF2, so their agreement shows little, and RPBE has no dispersion, so it binds large fragments too weakly. A star marks what is adsorbed. Each fragment is alone in its cell on a clean face, where a film that grows is crowded and rough. Energies are electronic, with no zero-point energy unless they say so. The slab is Al32Ru32, with its lowest 32 atoms held, in a cell of 1.01 nm² by 25 Å, with a dipole correction. Its k-mesh is 2×2 shifted for structures and 3×3 for energies, which are extrapolated from a Gaussian smearing of 0.2 eV. Each energy had a search for lower electronic states. rev-vdW-DF2's also tested for a magnet, and the other methods have spin only where it found one. Wavenumbers are with the slab held still, so by the reduced mass the stretch of a bond to one of its atoms is too low, by up to about half where that atom is much the lighter. Reactants and products are each at their lowest found, and apart, from runs that aren't among those timed here. Atoms count as bonded within 1.22 times the sum of their covalent radii plus 0.1 Å, and hollows of different stacking aren't told apart.", "search": "The learned potential PET-MAD began 18 scans and 40 guesses with the bonds half made, and refined the lowest, which it also tried at 24 other places. Another learned potential climbed from 32 copies of the lowest tops. DFT tried 2 of the lowest paths, and a lower one may exist. Moves between sites and conformers are taken to be faster than the step. One calculator jumped between all these structures, which is the likely cause of any warning on its trajectory's energy.", "known_errors": ["Against 15 barriers of small molecules on Ru, Rh, Ir and NiAl, derived from measurements (three are those of functionals that match molecular beams, one of them RPBE), the mean absolute error was 0.41 eV (46% of the mean size) in rev-vdW-DF2, 0.50 (55%) in r²SCAN+rVV10, 0.35 (39%) in optB88-vdW and 0.16 (18%) in RPBE. On average rev-vdW-DF2 put the 7 from the gas 0.56 eV (77%) too low, the 5 splittings on the surface 0.29 eV (31%) too low and the 3 recombinations 0.28 eV (22%) too high. In rev-vdW-DF2, 29 differences between them of over 0.2 eV (0.87 on average) were 58% off, and 86% had the right sign. So rev-vdW-DF2 missed our pass mark (0.2 eV and 25%, with differences under 50% off and 85% right in sign). RPBE met it. Trends between faces are barely tested. No measured case had a halogen, a precursor or a large ligand, or was on Mo or a silicide.", "A random 162 steps were searched again on PET-MAD alone, about three times as hard and from another seed. In rev-vdW-DF2 its top was over 0.1 eV lower (about 14% of a typical barrier) in 24, and that much higher in 11. Only 10 of the lower ones were converged saddles that lead to the products, and those were at most 0.5 eV lower.", "As a test of the program alone, VASP made r²SCAN+rVV10 single points on the same structures for 1099 steps of smaller fragments without spin. Its barriers differed from our DFT code's by a mean 0.004 eV (0.6% of their mean size), and by at most 0.03."], "outcome": "The top is a saddle that was converged on DFT's forces, with a negative curvature along its mode. DFT relaxations from its two sides gave the structures before and after it. Those could stop at 0.05 eV/Å, so either may be a shelf and no true minimum.", "top_above_the_reactants_eV": {"rev-vdW-DF2": 0.12, "r²SCAN+rVV10": 0.13, "optB88-vdW": 0.15, "RPBE": 0.13, "range": "0.03 eV, 23% of their mean size (0.03 eV without RPBE)"}, "reaction_energy_eV": {"rev-vdW-DF2": -0.41, "r²SCAN+rVV10": -0.5, "optB88-vdW": -0.4, "RPBE": -0.43, "range": "0.10 eV, 23% of their mean size (0.10 eV without RPBE)", "signs": "agree"}, "rates": {"about": "By transition-state theory, at kT/h over the highest in free energy of the top and the two sides, with no tunnelling, diffusion or count of equivalent paths. Where two fragments meet, a constant is per site, and is to be multiplied by both coverages. The adsorbate's atoms vibrate harmonically on a rigid slab, with imaginary modes and those under 50 cm⁻¹ raised to that, which understates the entropy of what is loosely bound.", "°C": [200, 300, 400], "forward": {"rev-vdW-DF2_zero_point_change_to_the_top_eV": -0.1, "rev-vdW-DF2_prefactor_over_the_top_at_300_°C_per_s": "1.1e+13", "log10_rate_constant_per_s": {"rev-vdW-DF2": [12.6, 12.8, 12.9], "r²SCAN+rVV10": [12.6, 12.7, 12.8], "optB88-vdW": [12.4, 12.6, 12.7], "RPBE": [12.6, 12.7, 12.8], "range": [0.2, 0.2, 0.2], "range_without_RPBE": [0.2, 0.2, 0.2]}}, "backward": {"rev-vdW-DF2_zero_point_change_to_the_top_eV": -0.02, "rev-vdW-DF2_prefactor_over_the_top_at_300_°C_per_s": "8.6e+12", "log10_rate_constant_per_s": {"rev-vdW-DF2": [7.4, 8.4, 9.2], "r²SCAN+rVV10": [6.4, 7.6, 8.4], "optB88-vdW": [7.3, 8.3, 9.0], "RPBE": [7.2, 8.2, 9.0], "range": [1.0, 0.8, 0.8], "range_without_RPBE": [1.0, 0.8, 0.8]}}}, "in_rev-vdW-DF2": {"apart": {"CH3C(CH)C(CH)CH3*": "C to 1 Al and 2 Ru (×2); H to 1 Ru (×2)", "CH3C(C)C(CH)CH3*": "C to 1 Al and 2 Ru (×2); H to 1 Ru", "H*": "H to 2 Ru"}, "along_the_path": {"before": {"eV_against_the_top_on_the_structures_mesh": -0.14, "parting_C9–H10_Å": 1.19, "bonded": "C to 1 Al and 2 Ru (×2); H to 1 Ru (×2)"}, "top": {"eV_against_the_top_on_the_structures_mesh": 0.0, "parting_C9–H10_Å": 1.52, "bonded": "C to 1 Al and 2 Ru (×2); H to 1 Ru (×2)"}, "after": {"eV_against_the_top_on_the_structures_mesh": -0.58, "parting_C9–H10_Å": 3.06, "bonded": "C to 1 Al and 2 Ru (×2); H to 1 Ru; H to 1 Al and 2 Ru"}}, "at_the_top": {"bonds_to_the_slab_Å": {"C1–Ru(s)": [2.07, 2.25], "C1–Al(s)": [2.17], "H2–Ru(s)": [1.9], "C9–Ru(s)": [2.03, 2.07], "C9–Al(s)": [2.13], "H10–Ru(s)": [1.67]}, "own_bonds_Å": {"C1–H2": 1.18, "C1–C3": 1.42, "C3–C4": 1.5, "C3–C8": 1.43, "C8–C9": 1.41, "C8–C11": 1.5}, "bader_charge_e": -1.35, "bader_charges_e": {"C1": -0.68, "C3": -0.01, "C4": 0.02, "C8": -0.02, "C9": -0.71, "C11": 0.02}, "work_function_eV": {"clean": 4.91, "with_it": 4.27}, "d_band_centre_of_the_bonded_atoms_when_clean_eV": -0.83, "largest_move_of_a_slab_atom_Å": 0.19, "wavenumbers_cm-1": "745i 59 107 119 125 141 245 256 281 313 331 383 441 524 552 581 618 635 793 964 976 983 1007 1085 1237 1283 1349 1357 1368 1387 1417 1429 1440 1442 1843 2152 2923 2925 2971 2973 3015 3016", "structure_Å": "C1 0.00 0.00 1.48; H2 -0.95 -0.60 1.85; C3 0.90 0.16 2.57; C4 0.93 -0.77 3.75; H5 0.71 -0.23 4.69; H6 1.93 -1.22 3.86; H7 0.20 -1.58 3.63; C8 1.73 1.32 2.50; C9 1.48 2.12 1.36; H10 1.95 3.51 1.76; C11 2.71 1.67 3.57; H12 2.21 1.84 4.54; H13 3.27 2.58 3.32; H14 3.44 0.86 3.72; Al(s) 1.17 -1.08 0.01; Ru(s) 0.10 1.45 0.01; Ru(s) -1.45 -0.96 0.06; Al(s) 2.87 1.28 -0.02; Ru(s) 1.85 3.72 0.10"}}, "run_times": ["a search for a fragment's poses with the learned potential PET-MAD (78 atoms): 490 s on 16 vCPUs (AMD EPYC).", "a search for a step's saddles with the learned potential PET-MAD (78 atoms): 386 s on 16 vCPUs (Intel Xeon).", "rev-vdW-DF2 search for a saddle and its ends in our DFT code, with the learned potential PET-MAD choosing the steps, 2 runs (78 atoms): 279 to 382 s each on 16 vCPUs (AMD EPYC, Intel Xeon).", "rev-vdW-DF2 relaxation of a slab in our DFT code (64 atoms): 22 s on 16 vCPUs (AMD EPYC).", "rev-vdW-DF2 single point on a slab in our DFT code, with a search for lower electronic states, 3 runs (64 to 78 atoms): 15 to 615 s each on 16 vCPUs (AMD EPYC, Intel Xeon).", "r²SCAN+rVV10 single point on a slab in our DFT code, with a search for lower electronic states, 2 runs (64 to 78 atoms): 155 to 202 s each on 16 vCPUs (Intel Xeon).", "optB88-vdW single point on a slab in our DFT code, with a search for lower electronic states, 2 runs (64 to 78 atoms): 29 to 47 s each on 16 vCPUs (AMD EPYC, Intel Xeon).", "RPBE single point on a slab in our DFT code, with a search for lower electronic states, 2 runs (64 to 78 atoms): 24 s each on 16 vCPUs (AMD EPYC).", "searches for saddles and their ends with a learned potential, and not DFT (78 atoms): 22 s on one shared H100.", "rev-vdW-DF2 force constants of an adsorbate by finite differences in our DFT code, 3 runs (78 atoms): 311 to 358 s each on 16 vCPUs (AMD EPYC)."]}